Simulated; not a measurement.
{"formula": "Li2BaCd2Ge2", "space_group": "R-3m", "property": "plasma frequency and Fermi velocity", "method": {"name": "r²SCAN", "program": "The DFT code and BoltzTraP2 26.3.1", "known_error": "In our tests on 28 metals, its plasma frequencies missed the measured ones by 13% in the median and were mostly too high, most of all in the magnets Fe and FeSn, at 1.7 and 2.6 times the measured."}, "notes": ["BoltzTraP2 interpolated the bands from 396 irreducible k-points. The sums over the Fermi surface are at 300 K, without spin–orbit coupling. The plasma frequency is Drude's, unscreened. All electrons are taken to have one mean free path λ, which isn't calculated. Correlations that make electrons heavier are left out."], "values": {"plasma_frequency_eV": 2.62, "rms_fermi_velocity_1e5_m_per_s": 4.99, "resistivity_times_mean_free_path_1e-16_ohm_m2": 38.4, "lowest_plasma_frequency_eV": 2.1, "highest_plasma_frequency_eV": 2.84, "resistivity_times_mean_free_path_along_best_axis_1e-16_ohm_m2": 33.2, "resistivity_times_mean_free_path_along_worst_axis_1e-16_ohm_m2": 56.0}, "structure": {"cell": {"a": 4.6, "c": 26.249}, "sites": [["Li", "6c", 0, 0, 0.1429], ["Ba", "3a", 0, 0, 0], ["Cd", "6c", 0, 0, 0.4378], ["Ge", "6c", 0, 0, 0.2474]], "relaxed_in": "r²SCAN", "starting_structure": "a calculated one from the Open Quantum Materials Database"}, "ground_state": {"method": "r²SCAN", "program": "dft", "energy_above_hull_meV_per_atom": 0, "magnetic_order": "none"}, "notes_on_the_results": {"notes": ["The plasma frequency is 2.84 eV in the ab plane and 2.10 along c, with a root mean square of 2.62. On their own k-mesh, these sums have 0.24 states per eV and atom at the Fermi level.", "The resistivity times λ is 33.2 × 10⁻¹⁶ Ω m² in the ab plane and 56.0 along c, with a harmonic mean of 38.4."]}, "run_times": {"this_property": ["r²SCAN single point with band energies, 2 runs (7 atoms, 338 k-points): 15 s (bands at 58 k-points) and 24 s (bands at 144 k-points) on 4 vCPUs (AMD EPYC).", "r²SCAN single point with band energies, 3 runs (7 atoms, 338 k-points): from 13 s (bands at 396 k-points) to 14 s (bands at 320 k-points) on 16 vCPUs (AMD EPYC), summing to 40 s.", "BoltzTraP2, band interpolation and Boltzmann transport, 3 runs (7 atoms, 6 bands): from 7 s (58 irreducible k-points) to 10 s (396 irreducible k-points) on 4 vCPUs (AMD EPYC), summing to 25 s.", "Together these used 15 vCPU-minutes."]}}